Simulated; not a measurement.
{"material": "amorphous Ge₃₀P₁₀Te₄₃Se₁₇", "nominal_atomic_percent": {"Ge": 30.0, "P": 10.0, "Se": 17.0, "Te": 43.0}, "how_its_cells_were_made": "A learned potential (a NEP) cooled 6 melts of about 100 atoms (starting temperature 1200 K) at 0.7 K/ps, under 0.3 GPa, and another, PET-MAD, annealed them. VASP, in r²SCAN+rVV10 without spin, then relaxed each glass's atoms and volume at 0 K. The melts were cooled under a load, which was chosen to bring six trial glasses near their measured densities. So fast a quench leaves more disorder than a real glass has, and the composition may really crystallise or unmix.", "cell": "Number 1 of 6. One cell's values scatter about the glass's.", "atoms_in_the_cell": {"Ge": 30, "P": 10, "Se": 17, "Te": 43}, "structure": {"method": "A learned potential's quench, last relaxed in r²SCAN+rVV10 by our DFT code.", "cubic_cell_side_angstrom": 14.636, "positions_angstrom": {"Ge": [[1.51, 11.28, 11.63], [2.02, 1.87, 8.53], [2.91, 12.8, 13.06], [8.08, 6.98, 10.5], [10.48, 4.35, 5.99], [6.05, 13.72, 11.03], [1.11, 8.08, 11.77], [2.11, 14.62, 10.2], [7.99, 9.26, 4.65], [9.56, 3.09, 2.82], [14.4, 10.11, 5.57], [9.06, 5.87, 13.44], [6.65, 12.48, 2.56], [3.48, 10.77, 1.31], [10.88, 11.27, 9.24], [8.1, 5.13, 5.66], [2.72, 5.67, 14.49], [6.62, 8.34, 8.03], [7.77, 2.98, 8.68], [2.98, 2.37, 4.96], [12.52, 5.83, 5.25], [5.14, 3.59, 2.03], [9.25, 13.72, 3.66], [1.02, 5.2, 6.92], [11.12, 10.13, 3.89], [7.73, 2.53, 12.33], [12.58, 14.34, 11.11], [4.17, 13.55, 5.21], [0.1, 7.68, 8.49], [9.13, 14.17, 9.97]], "P": [[11.21, 10.75, 0.35], [11.21, 12.94, 14.48], [0.83, 3.13, 5.7], [6.9, 3.96, 10.67], [10.49, 2.33, 4.81], [10.67, 12.38, 12.41], [5.16, 12.06, 12.87], [9.61, 10.62, 13.37], [12.19, 11.19, 11.32], [9.95, 11.21, 2.13]], "Se": [[7.82, 3.96, 14.24], [2.0, 9.31, 5.95], [3.93, 4.3, 4.11], [7.27, 0.59, 8.83], [5.88, 6.67, 9.53], [7.63, 7.67, 12.78], [4.04, 13.37, 9.62], [10.06, 8.14, 4.66], [2.17, 0.42, 12.55], [0.47, 9.87, 13.24], [2.16, 12.63, 0.68], [13.36, 5.36, 7.55], [6.49, 3.78, 6.84], [0.05, 1.58, 7.13], [4.53, 11.39, 3.38], [8.85, 8.58, 8.84], [11.21, 13.89, 8.84]], "Te": [[1.78, 6.89, 5.03], [13.88, 3.72, 3.91], [2.08, 8.63, 2.01], [3.05, 3.15, 0.24], [4.59, 2.97, 10.92], [0.24, 6.24, 0.39], [12.15, 3.26, 12.77], [13.49, 13.89, 14.22], [13.62, 6.98, 10.82], [13.49, 9.32, 3.23], [13.23, 1.04, 1.74], [0.04, 3.59, 14.04], [5.75, 0.99, 2.68], [4.14, 1.27, 7.06], [10.06, 5.2, 11.11], [8.23, 11.77, 10.1], [6.41, 7.33, 5.54], [7.81, 11.26, 6.35], [14.59, 12.7, 5.41], [2.24, 9.51, 9.84], [10.36, 3.32, 8.38], [4.79, 9.8, 13.86], [13.38, 2.21, 10.5], [10.83, 11.9, 5.73], [0.11, 12.9, 9.94], [11.52, 4.16, 1.35], [5.23, 10.41, 7.47], [4.29, 7.06, 1.5], [10.5, 6.69, 0.81], [12.0, 13.83, 3.47], [12.91, 9.39, 7.6], [5.52, 1.17, 12.93], [6.73, 13.11, 14.47], [2.29, 12.42, 6.83], [8.55, 1.01, 1.62], [7.77, 9.87, 2.02], [2.76, 0.36, 3.35], [9.61, 0.69, 12.27], [11.01, 9.02, 11.96], [8.79, 0.82, 5.7], [3.2, 6.57, 12.11], [2.26, 4.45, 9.1], [7.72, 4.91, 3.1]]}}, "density": {"method": "The volume that VASP's r²SCAN+rVV10 gave after the learned potential's quench.", "known_error": "It was about 4% under the measured density in 32 chalcogenide glasses and films.", "g_per_cm3": 4.94}, "thermal_conductivity": {"method": "Calculated by the harmonic theory of Allen and Feldman, in r²SCAN+rVV10 without spin, by our plane-wave PAW DFT code. That relaxed the cell's atoms again at its volume, to 0.003 eV/Å, and found its force constants by perturbation theory, at 300 eV and Γ. They were interpolated to 4×4×4 wavevectors. The long-ranged forces of the Born charges are left out in this cell, where the filled and empty levels at that k-point, which may be a defect's, lie within 0.5 eV, and the levels there are smeared by 0.05 eV. A mode's diffusivity sums its couplings to the others by the heat flux, and we gave that sum's delta function a Gaussian's standard deviation of 0.34 meV, which is four spacings of the lower half of the modes. The modes have Bose–Einstein statistics, and the structure is frozen at every temperature. Anharmonicity, the long free paths of sound waves, any electrons' heat and a film's interfaces are left out.", "known_error": "It usually reads low, and it failed its check on changes. For about 35 chalcogenide glasses and films at room temperature, it gave a median of about 0.75 of the measured value, and 0.6 to 1.15 for eight in ten. Most bulk selenides read about 0.7, as did Ge₂Sb₂Te₅, the best-measured film, while one laboratory's films and two Te-rich glasses mostly read high. It followed the changes among bulk Ge–Ga–Se glasses, but among like tellurides it did worse than assuming none. Other temperatures are unchecked, and many such glasses soften or crystallise below 600 K.", "at_300_k_w_per_m_k": 0.136, "along_x_y_and_z_at_300_k_w_per_m_k": [0.127, 0.139, 0.141], "by_temperature_w_per_m_k": {"100 K": 0.127, "150 K": 0.132, "200 K": 0.134, "250 K": 0.135, "300 K": 0.136, "400 K": 0.136, "500 K": 0.137, "600 K": 0.137}}, "run_times": ["r²SCAN+rVV10 relaxation, perturbation theory and Allen–Feldman sums in our DFT code (100 atoms): 945 s on 16 vCPUs (AMD EPYC)."]}